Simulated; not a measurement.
{"material": "amorphous HfAl₂O₅", "defect": "Se in place of O", "method": "These results are calculated by density functional theory, in the hybrid HSE06 unless a key names another functional. The film is modelled by 6 periodic cells, with no surface, which were chosen from 8 for a low energy and a wide gap. First the learned potential PET-MAD-S 1.6 quenched them from the melt at about 70 K/ps, with springs to keep hot anions from pairing. r²SCAN then aged each by keeping whichever of over 100 local disturbances lowered it, and r²SCAN+rVV10 relaxed it to zero stress. Plain r²SCAN then relaxed its atoms once more. Each site is a random O atom of a cell. The film only relaxes about the defect, and isn't melted or annealed with it, so an impurity that was there during growth may be bonded otherwise. Our plane-wave PAW DFT code relaxed each charge at fixed volume and spin, first in r²SCAN (500 eV) from distorted starts and from the neighbouring charges' structures, and then in HSE06 (450 eV) from the best of those, at the k-point (¼, ¼, ¼), with Γ too for the band edges. Spin–orbit coupling and zero-point motion are left out. Charged cells have Kumagai and Oba's correction, and vertical levels that of Gake et al., both in our own code, with the film's dielectric constants from perturbation theory in r²SCAN, at Γ in one to three of its cells.", "known_error": "In our tests, mostly on vacancies, H and main-group guests in oxides and nitrides, a site's thermodynamic level in HSE06 moved by 0.05 eV in VASP at the same structures (root mean square), by 0.2 in a cell four times as large, and by 0.2 with 60% more starts, which moved a mean of six sites by 0.1. Most hardly moved, and a few by 1 eV or more. Those starts moved HSE06's vertical levels by 0.4 eV, and formation energies in both HSE06 and r²SCAN by 0.2, apart from two sites in Si₃N₄. Where we compared them, HSE06's gaps of such cells lay from about 1.5 eV under measured ones (SiO₂ and AlN) to about 1 over (Nb₂O₅), so whether a level near an edge is in a real film's gap isn't settled.", "check_against_measurements": "In HSE06, eleven vertical levels in amorphous oxides were 0.9 eV from measured absorption, photoemission and detrapping energies (root mean square), which misses our bar of 0.6, though an absorption also has the attraction that these leave out. The error in a change was 1.2 eV, against 2.1 for predicting none. HSE06's thermodynamic levels in two silicate glasses failed against redox potentials in melts: under 80% of pairs were in order, and changes were worse than predicting none. A melt compensates each charge and these cells don't, and the errors follow the defect's charge, by about 1 eV for each unit.", "definitions": "A level is the Fermi level at which two relaxed charges are equal in energy, whatever barrier lies between them. A vertical level keeps the atoms of its first charge, and has no attraction between electron and hole. Each method's edges are its own highest filled and lowest empty levels of the same cell with nothing added. They can be tail states, and they and the film's own traps can lie on the miscoordinated atoms that a fast quench leaves. U is the level at which a charge gains an electron less that at which it loses one. It is given only at sites where every carrier is on or beside the defect, so its mean needn't be the difference of the mean levels. A carrier counts as spread if under about half of it lies in a sphere of 15 atoms' volume. So small a cell can't hold a shallow, hydrogen-like state. A state with no unpaired electron is spin-restricted. Each method has its own state of each charge, which is the lowest that it found, except that one with a spread carrier has to be 0.7 eV lower to count, and one with a carrier trapped elsewhere 0.5 eV. Charges that weren't tried can be lower, as the film itself can trap further carriers. A bond is any contact within 0.45 Å of the covalent radii's sum that no third atom bridges at over 80°. Formation energies have the Fermi level at the method's own valence edge, and exchange atoms with trigonal Se and O₂ molecules. They leave out what the glass itself gained, where undoing the defect shows a gain. An atom's spin or share is that in its Voronoi cell.", "charges_tried": ["+2", "+1", "0", "−1"], "site": "3 of 6", "place_angstrom": [1.02, 1.2, 10.51], "bonds_of_the_O_that_was_there_in_r2scan": "Al at 1.80, Al at 1.82, Hf at 2.01 Å", "the_host_cells_atoms_by_number_of_bonds_in_r2scan": {"Al": {"4": 9, "5": 15, "6": 4}, "Hf": {"6": 4, "7": 8, "8": 2}, "O": {"2": 1, "3": 47, "4": 22}}, "structure_before_relaxing_made_from_the_r2scan_host": {"lattice_angstrom": [[10.481, 0.263, -0.038], [0.264, 10.59, -0.136], [-0.039, -0.135, 10.837]], "positions_angstrom": {"Al1": [2.54, 3.18, 4.39], "Al2": [7.61, 3.88, 3.61], "Al3": [4.09, 4.8, 6.17], "Al4": [2.14, 8.14, 10.09], "Al5": [4.67, 5.15, 3.28], "Al6": [9.76, 1.92, 10.57], "Al7": [1.59, 0.49, 8.94], "Al8": [3.72, 10.26, 3.5], "Al9": [9.7, 6.68, 6.04], "Al10": [6.31, 9.16, 2.06], "Al11": [3.95, 3.42, 10.56], "Al12": [9.69, 4.06, 1.84], "Al13": [10.24, 7.91, 8.89], "Al14": [7.59, 6.3, 1.47], "Al15": [4.96, 1.39, 8.42], "Al16": [0.6, 8.87, 3.81], "Al17": [2.54, 2.82, 7.79], "Al18": [7.03, 5.8, 5.54], "Al19": [2.71, 5.88, 8.88], "Al20": [3.35, 7.82, 2.44], "Al21": [9.65, 8.5, 0.91], "Al22": [8.26, 8.24, 3.76], "Al23": [1.1, 8.61, 6.72], "Al24": [0.82, 0.79, 4.53], "Al25": [1.73, 5.48, 1.15], "Al26": [1.81, 6.0, 4.28], "Al27": [3.59, 10.35, 6.35], "Al28": [10.05, 3.88, 5.13], "Hf29": [7.59, 8.49, 7.12], "Hf30": [4.67, 6.72, 10.85], "Hf31": [1.92, 1.95, 1.38], "Hf32": [9.55, 1.03, 7.12], "Hf33": [7.17, 3.52, 10.49], "Hf34": [4.58, 7.74, 7.24], "Hf35": [7.5, 0.05, 9.79], "Hf36": [8.48, 0.85, 2.29], "Hf37": [7.74, 6.49, 9.3], "Hf38": [5.11, 1.92, 2.23], "Hf39": [4.42, 10.18, 0.06], "Hf40": [10.28, 4.29, 8.42], "Hf41": [7.05, 3.12, 7.06], "Hf42": [6.4, 0.3, 5.38], "O43": [5.92, 7.19, 5.9], "O44": [7.96, 4.56, 1.71], "O45": [9.86, 8.2, 7.03], "O46": [2.31, 8.97, 3.36], "O47": [3.54, 5.99, 7.27], "O48": [9.78, 6.16, 9.02], "O49": [5.51, 3.45, 0.78], "O50": [1.46, 7.47, 8.39], "O51": [1.8, 4.37, 8.51], "O52": [10.19, 2.38, 1.48], "O53": [0.83, 7.2, 5.14], "O54": [5.82, 8.59, 0.39], "O55": [3.98, 3.45, 3.28], "O56": [5.61, 10.54, 9.31], "O57": [8.08, 6.46, 7.06], "O58": [5.83, 0.27, 1.38], "O59": [9.23, 0.88, 9.25], "O60": [10.29, 5.06, 6.48], "O61": [0.83, 10.07, 7.77], "O62": [8.57, 6.69, 4.64], "O63": [2.51, 3.87, 0.84], "O64": [0.13, 5.12, 1.5], "O65": [9.0, 2.91, 7.6], "O66": [8.76, 10.03, 0.68], "O67": [7.3, 4.57, 8.74], "O68": [7.99, 1.82, 0.42], "O69": [9.35, 3.62, 10.21], "O70": [10.23, 0.31, 3.19], "O71": [5.78, 4.56, 6.37], "O72": [2.15, 6.3, 10.61], "O73": [7.14, 7.6, 2.54], "O74": [0.38, 8.28, 10.57], "O75": [5.58, 1.7, 6.75], "O76": [7.02, 2.29, 3.01], "O77": [7.91, 10.47, 7.52], "O78": [7.94, 1.5, 5.73], "O79": [4.77, 8.89, 3.0], "O80": [2.9, 8.75, 6.54], "O81": [3.98, 2.82, 8.86], "O82": [4.47, 6.33, 1.99], "O83": [0.94, 2.09, 8.15], "O84": [2.09, 6.49, 2.61], "O85": [7.81, 9.14, 5.25], "O86": [3.59, 5.64, 4.64], "O87": [0.47, 9.8, 5.34], "O88": [3.74, 1.65, 11.16], "O89": [6.23, 7.64, 8.49], "O90": [0.09, 1.95, 5.62], "O91": [8.02, 4.15, 5.43], "O92": [2.73, 9.84, 9.73], "O93": [4.16, 5.06, 9.86], "O94": [9.83, 8.37, 2.75], "O95": [8.5, 8.55, 9.11], "O96": [3.12, 0.86, 7.83], "O97": [5.28, 9.72, 6.41], "O98": [4.96, 0.77, 4.01], "O99": [6.61, 2.11, 9.07], "O100": [3.21, 0.46, 2.07], "O101": [6.57, 5.88, 0.04], "O102": [3.09, 3.32, 6.12], "O103": [1.64, 2.03, 3.42], "O104": [3.3, 8.44, 0.77], "O105": [1.22, 4.37, 4.44], "O106": [2.6, 0.41, 5.05], "O107": [7.59, 10.04, 3.11], "O108": [8.67, 7.14, 0.4], "O109": [3.78, 7.56, 9.22], "O110": [6.33, 5.11, 3.8], "O111": [9.38, 3.67, 3.52], "Se112": [1.02, 1.2, 10.51]}}, "gap_in_hse06_ev": 5.73, "gap_in_r2scan_ev": 4.53, "levels": [{"charges": "+2/+1", "above_valence_edge_in_hse06_ev": 2.95, "below_conduction_edge_in_hse06_ev": 2.78, "above_valence_edge_in_r2scan_ev": 2.0}, {"charges": "+1/0", "above_valence_edge_in_hse06_ev": 2.46, "below_conduction_edge_in_hse06_ev": 3.27, "above_valence_edge_in_r2scan_ev": 1.74}, {"charges": "0/−1", "above_valence_edge_in_hse06_ev": 5.17, "below_conduction_edge_in_hse06_ev": 0.56, "above_valence_edge_in_r2scan_ev": 4.3, "notes_on_hse06": ["Here a carrier lies mainly on the film's atoms beyond the defect's first neighbours at charge −1, in a trap that the film has anyway or that the defect made."]}, {"charges": "+2/0", "above_valence_edge_in_hse06_ev": 2.7, "below_conduction_edge_in_hse06_ev": 3.03, "above_valence_edge_in_r2scan_ev": 1.87}], "vertical_levels": [{"from_charge": "+2", "to_charge": "+1", "above_valence_edge_in_hse06_ev": 5.2, "below_conduction_edge_in_hse06_ev": 0.53}, {"from_charge": "+1", "to_charge": "+2", "above_valence_edge_in_hse06_ev": 0.71, "below_conduction_edge_in_hse06_ev": 5.02}, {"from_charge": "+1", "to_charge": "0", "above_valence_edge_in_hse06_ev": 3.93, "below_conduction_edge_in_hse06_ev": 1.8}, {"from_charge": "0", "to_charge": "+1", "above_valence_edge_in_hse06_ev": 0.86, "below_conduction_edge_in_hse06_ev": 4.87}], "u_by_charge_in_hse06_ev": {"+1": -0.48}, "states_in_hse06": [{"charge": "+2", "unpaired_electrons": 0, "carriers": "on or beside the defect", "lowest_of_the_charges_tried_at_fermi_levels": "below 2.70 eV", "formation_energy_in_r2scan_ev": 2.01, "correction_included_in_hse06_ev": 0.68, "bonds_of_the_added_Se": "O at 1.90, Hf at 2.73, Al at 2.78 Å", "new_bonds_between_anions": ["O70–Se112 at 1.90 Å"], "unpaired_electrons_tried_in_either_method": [0, 2], "starts": {"HSE06": 1, "r²SCAN": 16}, "largest_force_ev_per_angstrom": 0.012, "relaxed_positions_of_atoms_that_moved_over_0.15_angstrom": {"Al6": [9.77, 2.02, 10.46], "Al12": [9.76, 4.22, 1.82], "Al15": [5.21, 1.42, 8.52], "Al16": [0.78, 8.46, 3.88], "Al17": [2.84, 2.86, 7.78], "Hf31": [1.99, 2.08, 1.51], "Hf32": [9.3, 0.91, 7.16], "Hf36": [8.26, 0.78, 2.22], "O51": [1.86, 4.23, 8.42], "O52": [10.55, 2.81, 1.14], "O59": [9.21, 0.72, 9.33], "O61": [0.75, 10.13, 7.63], "O64": [0.1, 5.37, 1.56], "O66": [8.41, 9.79, 0.7], "O67": [7.17, 4.5, 8.73], "O69": [9.18, 3.72, 10.16], "O70": [10.12, 0.7, 3.08], "O81": [4.17, 2.79, 8.9], "O83": [0.79, 1.98, 9.41], "O87": [0.49, 9.68, 5.16], "O92": [2.45, 9.98, 9.92], "O96": [2.75, 1.05, 7.74], "O99": [6.76, 1.99, 9.18], "O100": [3.37, 0.53, 2.14], "O102": [3.25, 3.36, 6.12], "O109": [3.74, 7.72, 9.21], "Se112": [0.41, -0.3, 12.34]}}, {"charge": "+1", "unpaired_electrons": 1, "carriers": "on or beside the defect", "formation_energy_in_r2scan_ev": 4.01, "correction_included_in_hse06_ev": 0.25, "bonds_of_the_added_Se": "Al at 2.52, Hf at 2.64 Å", "atoms_with_most_spin": [{"atom": "Se112", "spin": 0.62}, {"atom": "O70", "spin": 0.16, "from_the_added_atom_angstrom": 2.6, "bonds": "Al at 1.80, Hf at 1.91 Å"}], "unpaired_electrons_tried_in_either_method": [1], "starts": {"HSE06": 2, "r²SCAN": 18}, "largest_force_ev_per_angstrom": 0.03, "relaxed_positions_of_atoms_that_moved_over_0.15_angstrom": {"Al7": [1.65, 0.42, 8.76], "Al12": [9.76, 4.32, 1.85], "Al16": [0.73, 8.52, 3.86], "Hf31": [2.01, 2.14, 1.54], "Hf32": [9.4, 1.0, 7.16], "Hf36": [8.32, 0.73, 2.27], "Hf38": [5.21, 1.94, 2.4], "O49": [5.41, 3.31, 0.76], "O52": [10.59, 2.96, 1.12], "O61": [0.81, 10.13, 7.62], "O63": [2.57, 4.04, 0.92], "O64": [0.09, 5.48, 1.54], "O66": [8.45, 9.83, 0.66], "O67": [7.16, 4.53, 8.73], "O69": [9.19, 3.63, 10.09], "O70": [9.92, 0.79, 3.33], "O74": [0.28, 8.13, 10.5], "O83": [1.06, 2.08, 8.7], "O87": [0.5, 9.67, 5.19], "O88": [3.33, 1.64, 10.87], "O90": [0.16, 1.91, 5.76], "O92": [2.56, 9.88, 9.76], "O100": [3.41, 0.65, 2.12], "O107": [7.45, 10.01, 3.17], "Se112": [0.47, -0.09, 11.84]}}, {"charge": "0", "unpaired_electrons": 0, "lowest_of_the_charges_tried_at_fermi_levels": "above 2.70 eV and below 5.17 eV", "formation_energy_in_r2scan_ev": 5.75, "bonds_of_the_added_Se": "Al at 2.35, Al at 2.53, Hf at 2.54 Å", "unpaired_electrons_tried_in_either_method": [0], "starts": {"HSE06": 2, "r²SCAN": 12}, "largest_force_ev_per_angstrom": 0.043, "relaxed_positions_of_atoms_that_moved_over_0.15_angstrom": {"Al1": [2.56, 3.06, 4.49], "Al12": [9.77, 4.34, 1.91], "Al16": [0.71, 8.52, 3.89], "Hf31": [1.98, 2.09, 1.55], "Hf36": [8.32, 0.76, 2.29], "O52": [10.56, 2.99, 1.19], "O53": [0.84, 7.07, 5.05], "O64": [0.08, 5.49, 1.55], "O66": [8.6, 9.9, 0.64], "O69": [9.22, 3.68, 10.09], "O70": [9.93, 0.7, 3.29], "O74": [0.35, 8.04, 10.55], "O83": [1.03, 2.1, 8.65], "O87": [0.5, 9.66, 5.23], "O92": [2.95, 9.74, 9.48], "O100": [3.36, 0.54, 2.16], "Se112": [0.7, 0.04, 11.26]}}, {"charge": "−1", "unpaired_electrons": 1, "carriers": "some trapped elsewhere in the film", "lowest_of_the_charges_tried_at_fermi_levels": "above 5.17 eV", "formation_energy_in_r2scan_ev": 10.05, "correction_included_in_hse06_ev": 0.02, "bonds_of_the_added_Se": "Al at 2.35, Al at 2.51, Hf at 2.56 Å", "atoms_with_most_spin": [{"atom": "Hf38", "spin": 0.38, "from_the_added_atom_angstrom": 5.0, "bonds": "O at 2.06, O at 2.13, O at 2.14, O at 2.19, O at 2.20, O at 2.23, O at 2.64 Å"}, {"atom": "Hf31", "spin": 0.27, "from_the_added_atom_angstrom": 2.6, "bonds": "O at 2.02, O at 2.08, O at 2.11, O at 2.13, O at 2.16, Se at 2.56 Å"}], "other_minima": [{"uncorrected_energy_over_this_in_hse06_ev": 0.09, "unpaired_electrons": 1}], "unpaired_electrons_tried_in_either_method": [1], "starts": {"HSE06": 3, "r²SCAN": 15}, "largest_force_ev_per_angstrom": 0.039, "relaxed_positions_of_atoms_that_moved_over_0.15_angstrom": {"Al1": [2.6, 3.06, 4.46], "Al12": [9.77, 4.33, 1.89], "Al16": [0.7, 8.52, 3.88], "Al19": [2.86, 5.78, 8.89], "Hf31": [2.03, 2.04, 1.5], "Hf32": [9.41, 1.04, 7.17], "Hf36": [8.25, 0.8, 2.3], "O52": [10.57, 2.99, 1.19], "O53": [0.83, 7.07, 5.04], "O55": [4.08, 3.52, 3.52], "O61": [0.82, 10.18, 7.65], "O64": [0.08, 5.49, 1.53], "O66": [8.57, 9.91, 0.65], "O69": [9.22, 3.68, 10.08], "O70": [9.89, 0.75, 3.28], "O74": [0.34, 8.0, 10.56], "O83": [1.04, 2.1, 8.63], "O87": [0.48, 9.66, 5.21], "O88": [3.54, 1.57, 10.9], "O92": [2.94, 9.7, 9.44], "O100": [3.38, 0.45, 2.07], "O107": [7.44, 10.0, 3.16], "Se112": [0.67, 0.02, 11.24]}}]}